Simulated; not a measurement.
{"formula": "Gd2GeMoO8", "space_group": "I-4", "property": "band gap", "method": {"name": "HSE06, without phonons or spin–orbit coupling", "program": "dft", "known_error": "In our tests on 25 oxides of early transition metals to which it gave 2 to 4 eV, HSE06 missed the measured gap, mostly an edge of absorption, by 0.4 eV on average, and was usually too wide."}, "notes": ["The least direct gap is taken within one spin.", "HSE06 with spin–orbit coupling isn't set up here for magnets.", "Coordinates of k are in the reciprocal axes of the conventional cell.", "The remaining notes are on the crystal's structure and ground state.", "r²SCAN can choose the wrong magnetic order, or give one to a crystal that really has none."], "structure": {"cell": {"a": 5.143, "c": 11.192}, "sites": [["Gd", "2a", 0, 0, 0], ["Gd", "2c", 0, 0.5, 0.25], ["Ge", "2b", 0, 0, 0.5], ["Mo", "2d", 0, 0.5, 0.75], ["O", "8g", 0.1522, 0.2445, 0.8313], ["O", "8g", 0.1632, 0.7589, 0.4141]], "relaxed_in": "r²SCAN", "starting_structure": "a calculated one from the Materials Project"}, "values": {"band_gap_eV": 3.88, "gap_type": "between opposite spins", "valence_top_at": "zone-boundary point k = (0.5, 0, 0.5)", "conduction_bottom_at": "zone-boundary point k = (0.5, 0.5, 0)", "least_direct_gap_eV": 4.05, "least_direct_gap_at": "zone-boundary point k = (0, 0, 1)", "band_gap_with_spin_orbit_eV": null}, "ground_state": {"method": "r²SCAN", "program": "dft", "energy_above_hull_meV_per_atom": 0, "band_gap_eV": 2.8, "magnetic_order": "ferrimagnetic"}, "notes_on_the_results": {"notes": ["The valence top is in the spin of the positive moments, and the conduction bottom in the other.", "The remaining notes are on the crystal's structure and ground state.", "Its opposed Gd moments are equal, as in an antiferromagnet, and it counts as ferrimagnetic only because no symmetry relates their sites."]}, "run_times": {"this_property": ["HSE06 single point with band energies (12 atoms, 4×4×4 k-mesh, bands at 2 k-points, spin-polarised): 30 s on 16 vCPUs (AMD EPYC)."]}}